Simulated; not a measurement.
{"property": "binding of a point defect to a dislocation", "host": "GaAs", "host_structure": "zinc-blende", "dislocation": "perfect 60° dislocation", "burgers_vector": "1/2⟨110⟩, 4.01 Å long", "line": "⟨110⟩", "glide_plane": "{111}", "core": "As core", "form": "glide set, with a 5/7 ring and a single period (rings as seen along the line)", "defect": "Si in place of Ga", "series": ["Substitutes for Ga, and its vacancy, at the perfect 60° dislocation (As core) in GaAs, by defect", "Si in place of Ga at the dislocations of GaAs, by dislocation"], "definition": "The defect's energy in the perfect crystal less that at its best place found at the core, each over the same cell without it, so that a positive value means attraction. The defect is defined by the atoms added and removed, and may take any shape. The main value has the Fermi level at the middle of each method's own gap, and on each side the charge that HSE06 makes stable there, among those found. The cores' own bands keep their filling.", "cell": "A periodic cell of 576 atoms, 16.0 Å long along the line, has two straight dislocations of opposite sign. Each lies 20 Å from the nearest other, and the cell was strained to cancel its mean stress, except along the line. They were begun undissociated, and the cell is too small for widely split partials. The two cores are chemically unlike, and can carry opposite charges, which shifts each one's electrostatic potential. One dislocation takes the defect.", "method": "Plane-wave PAW DFT in our DFT code, at 0 K, with no vibrations or spin–orbit coupling. Every run has a cutoff of 330 eV (the middle of its fade, and below the program's default for many elements), with our DFT code's larger frozen core for As, and Gaussian smearing of 0.01 eV. r²SCAN relaxed the structures, at its own lattice. The values in HSE06 and a dielectric-dependent r²SCAN hybrid (8.6% exact exchange, which is 1/ε∞ in r²SCAN) are single points on those. Each supercell's energy follows our DFT code's search for lower electronic states, magnetic ones included. The reference is a perfect supercell of 576 atoms with the same length along the line. Forces are under 0.02 eV/Å, at the k-point (¼, ¼, ¼). Charged cells have Kumagai and Oba's correction, with r²SCAN's static permittivity (a mean of 13.7), and the two cells are aligned by the potential at the atoms farthest from the cores. A charge counts only where our own test finds its carriers bound to the defect, and not spread through the cell or along a core. A carrier that only a hybrid's own relaxation would trap is missed.", "search": "At the core the learned potential PET-MAD made 55 relaxations, from unlike sites and from random leaps. At each charge of the main search another learned potential relaxed 35 starts. DFT relaxed 21 structures: the lowest of those and some sites picked for their strain or bonding, and at other charges its own lowest and some with a bond opened. The perfect crystal was searched likewise, with 6 in DFT.", "known_errors": "This kind of calculation missed its small check against measurements. In Si, r²SCAN binds neutral O 44% and neutral B 90% more strongly than measured, and neutral Au 53% more weakly, though measurements average over sites. A weaker check of sites, mostly against images of nitride alloys, passed with 9 of 10: in eight cases in GaN, AlN and diamond (four from one experiment) r²SCAN puts the solute on the observed side of the core, as its size alone would, and in GaN it picks the dislocation that gathers more Al, but not the one that gathers more Mg. Binding energies in other hosts, and the charge levels, are unchecked. In 15 repeats, a cell with 1.8 times the atoms changed r²SCAN's binding by 0.025 eV (3%) on average, and by up to 0.08 eV (20%) for a charged dopant in GaAs. In 5, a longer line changed it by 0.016 eV (1%) on average. In 29 random cases, two searches from different seeds, one twice as wide and neither with exchanges of atoms, gave main values within 0.05 eV in 25. For a vacancy and an interstitial in SiC they differed by 0.6 and 0.7 eV (19 and 66%). In 6 cases the energy at some charge differed by over 0.1 eV, so the other charges and the levels are less sure. On 67 bindings in 14 semiconductors, r²SCAN in VASP differed by 0.024 eV (2%) on average, and at most by 0.18 eV (43%), for Cu in InP. That leaves out five in which VASP ended in another spin state, and those in which it gave no value. In 58 tests of r²SCAN, PBEsol and RPBE on small cells, these settings gave forces within 0.5% of those at 600 eV with the default cores.", "doubts": ["A charged defect's binding here includes the electrostatic potential of a charged line, which depends on the distance to the other core, and in a real crystal on its screening."], "charge": {"at_the_core": 1, "in_the_perfect_crystal": 1}, "binding_energy_eV": {"r²SCAN": 0.52, "HSE06": 0.55, "dielectric-dependent r²SCAN hybrid": 0.54}, "agreement": "All find attraction. They span 0.03 eV, or 6% of their mean size.", "by_charge": {"+1": {"r²SCAN at the core": "4 As at 2.33–2.39 Å, 0.0 μB", "r²SCAN in the perfect crystal": "4 As at 2.40 Å, 0.0 μB", "binding_eV": {"r²SCAN": 0.52, "HSE06": 0.55}}, "0": {"r²SCAN at the core": "4 As at 2.33–2.48 Å, 1.0 μB, but not stable while the clean core is neutral, so the core itself may hold these carriers", "r²SCAN in the perfect crystal": "leaves electrons in a band"}, "−1": {"r²SCAN at the core": "4 As at 2.34–2.46 Å, 0.0 μB, but not stable while the clean core is neutral, so the core itself may hold these carriers", "r²SCAN in the perfect crystal": "3 As at 2.40 Å, 0.0 μB, and metastable, as freeing carriers to a band gains 1.30 eV"}, "−3": {"r²SCAN at the core": "leaves electrons in a band", "r²SCAN in the perfect crystal": "not calculated"}}, "charge_levels": {"about": "Transitions between the charges that count, in eV above the perfect crystal's valence edge, so with no shallow, hydrogen-like ones. HSE06 has only the charges that r²SCAN makes stable in or near its gap, at the core or in the crystal. The core's are given only within the window in which the clean core stays neutral, as judged by the clean array's bands and by opening or forming a bond to trap two carriers, with like trials of one. Here it's narrowed by a deeper trap, which separate runs found by relaxing a guest's charged form without the guest.", "r²SCAN": {"crystal's_gap": 0.96, "in_the_perfect_crystal": "none found", "window": [0.16, 0.72], "at_the_core": "none found", "binding_eV_with_the_Fermi_level_at_the_window's_ends": [0.52, 0.52]}, "HSE06": {"crystal's_gap": 1.36, "in_the_perfect_crystal": "none found", "window": [0.39, 1.08], "at_the_core": "none found", "binding_eV_with_the_Fermi_level_at_the_window's_ends": [0.55, 0.55]}}, "by_place": {"about": "r²SCAN's binding at each unlike place that it relaxed, with the charge +1 there and in the perfect crystal.", "columns": ["x from the core's middle (Å)", "y", "the clean site's volume (% over the crystal's)", "nearest atoms", "binding (eV)"], "rows": [[1.0, -2.8, -6.3, "4 As at 2.33–2.39 Å", 0.52], [-2.1, -2.8, -5.0, "4 As at 2.32–2.40 Å", 0.33], [4.3, -2.6, -2.3, "4 As at 2.33–2.42 Å", 0.2], [-8.6, 10.6, 0.2, "4 As at 2.39–2.40 Å", 0.03, "between the dislocations"], [-2.4, 0.6, -1.8, "4 As at 2.37–2.47 Å", 0.02], [1.8, 0.6, 0.4, "4 As at 2.33–2.58 Å", -0.22], [0.8, 3.8, 10.9, "4 As at 2.42–2.56 Å", -0.39]]}, "structures_in_r²SCAN": {"about": "Of the main states. Atoms are given in Å from the guest, with z along the line, and at the core y normal to {111}. The crystal's nearest neighbours are 2.45 Å apart. A Löwdin charge depends on its basis, and suits only a comparison of the two places.", "clean_core": {"period_ang": 4.01, "in_8.02_ang_of_line": {"rings_of_3_4_5_or_7_atoms": {"5": 2, "7": 6}, "atoms_without_their_four_usual_neighbours": {"As bonded to 1 As and 2 Ga": 2, "As bonded to 1 As and 3 Ga": 2}}, "shortest_and_longest_bonds_ang": {"Ga–As": [2.38, 2.63], "As–As": [2.46, 2.46]}, "least_and_greatest_bond_angle_deg": [83, 137]}, "at_the_core": {"ang_from_the_core's_middle": 3.0, "side": "the extra half-plane's (compressed)", "clean_site's_Voronoi_volume_percent_over_the_crystal's": -6.3, "clean_site's_neighbours": {"As": 4}, "electron's_potential_energy_at_the_clean_site_over_the_far_atoms'_eV": 0.38, "nearest_atoms": "4 As at 2.33–2.39 Å", "ang_off_its_site": 0.08, "host_atoms_that_moved_over_0.3_bonds": 0, "Lowdin_charge_e": 0.37, "moment_added_to_the_cell_muB": 0.0, "charge_correction_eV": 0.05, "atoms": ["Si 0.00 0.00 0.00", "As -2.13 -0.90 0.33", "As -0.46 2.32 -0.02", "As 1.10 -0.74 1.95", "As 1.10 -0.78 -1.97", "Ga -3.17 0.00 -1.64", "Ga 3.31 0.18 1.66", "As -2.58 2.35 -1.30", "Ga 1.55 3.32 -0.94", "Ga -2.13 -3.31 0.21", "Ga 1.23 -3.19 1.99", "Ga -3.15 0.03 2.41", "Ga 1.24 -3.21 -1.98", "Ga -0.01 0.09 -3.99", "As 2.83 2.57 1.18", "Ga 3.30 0.19 -2.30", "Ga -0.01 0.10 4.03", "As -2.16 -0.90 -3.68"]}, "in_the_perfect_crystal": {"nearest_atoms": "4 As at 2.40 Å", "ang_off_its_site": 0.0, "host_atoms_that_moved_over_0.3_bonds": 0, "Lowdin_charge_e": 0.38, "moment_added_to_the_cell_muB": 0.0, "charge_correction_eV": 0.06, "atoms": ["Si 0.00 0.00 0.00", "As 0.00 2.40 0.00", "As -2.26 -0.80 0.00", "As 1.13 -0.80 -1.96", "As 1.13 -0.80 1.96", "Ga 3.49 0.02 -1.98", "Ga -1.17 3.26 -2.03", "Ga 3.49 0.02 1.98", "Ga -3.46 0.02 -2.03", "Ga 1.14 -3.29 -1.98", "Ga -1.17 3.26 2.03", "Ga 1.14 -3.29 1.98", "Ga 2.34 3.26 0.00", "Ga -3.46 0.02 2.03", "Ga -2.29 -3.29 0.00", "Ga -0.03 0.02 -4.01", "Ga -0.03 0.02 4.01"]}}, "run_times": ["r²SCAN relaxation of the host alone in the dipole's cell, with a search for lower electronic states, in our DFT code (576 atoms): 45 s on one H200.", "a search of a defect's sites and shapes, with the learned potential PET-MAD, 2 runs (576 atoms): 178 to 241 s each on 16 vCPUs (AMD EPYC).", "r²SCAN relaxation of the defect in the dipole's cell, with a search for lower electronic states, in our DFT code, 21 runs (576 atoms): 48 to 95 s each on one H100.", "relaxations with a learned potential, and not DFT, 7 runs (576 atoms): 4 to 8 s each on one shared H100.", "r²SCAN relaxation of the host after the guest has left, in the dipole's cell, with a search for lower electronic states, in our DFT code, 2 runs (576 atoms): 53 to 58 s each on one H100.", "HSE06 single point of the defect in the dipole's cell, with a search for lower electronic states, in our DFT code, 2 runs (576 atoms): 99 to 100 s each on one H100.", "HSE06 single point of the host alone in the dipole's cell, with a search for lower electronic states, in our DFT code (576 atoms): 92 s on one H200.", "r²SCAN relaxation of carriers that the clean core traps, in the dipole's cell, with a search for lower electronic states, in our DFT code (576 atoms): 54 s on one H200.", "r²SCAN relaxation of carriers that the clean core traps, in the dipole's cell, with a search for lower electronic states, in our DFT code, 7 runs (576 atoms): 51 to 119 s each on one H100.", "dielectric-dependent r²SCAN hybrid single point of the defect in the dipole's cell, with a search for lower electronic states, in our DFT code (576 atoms): 126 s on one H100.", "dielectric-dependent r²SCAN hybrid single point of the host alone in the dipole's cell, with a search for lower electronic states, in our DFT code (576 atoms): 111 s on one H200.", "r²SCAN relaxation of the host alone in the perfect supercell, with a search for lower electronic states, in our DFT code (576 atoms): 41 s on one H100.", "r²SCAN relaxation of the defect in the perfect supercell, with a search for lower electronic states, in our DFT code, 6 runs (576 atoms): 44 to 122 s each on one H200.", "HSE06 single point of the defect in the perfect supercell, with a search for lower electronic states, in our DFT code (576 atoms): 89 s on one H200.", "HSE06 single point of the host alone in the perfect supercell, with a search for lower electronic states, in our DFT code (576 atoms): 87 s on one H200.", "dielectric-dependent r²SCAN hybrid single point of the defect in the perfect supercell, with a search for lower electronic states, in our DFT code (576 atoms): 124 s on one H200.", "dielectric-dependent r²SCAN hybrid single point of the host alone in the perfect supercell, with a search for lower electronic states, in our DFT code (576 atoms): 114 s on one H200."]}